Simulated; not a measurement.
{"formula": "InP", "space_group": "F-43m", "property": "Bader charges", "method": {"name": "r²SCAN+rVV10, with Bader's analysis of the density", "program": "our DFT code", "known_error": "In our tests on over 100 crystals, our DFT code's and VASP's mean charges of an element differed by 0.01 e in the median, and by about 0.3 e at most, in perchlorates, where our DFT code's match a calculation with all the electrons."}, "notes": ["A Bader charge is not an oxidation state: in a salt it's usually smaller, and in an alloy it also counts how the atoms share the space.", "Our own script averages the atoms' charges, and gives any maximum of the density on a bond between two like atoms of a non-metal or metalloid to those atoms."], "caution": "The crystal's structure or ground state is in some doubt; see the notes after the results.", "structure": {"cell": {"a": 5.886}, "sites": [["In", "4a", 0, 0, 0], ["P", "4c", 0.25, 0.25, 0.25]], "relaxed_in": "r²SCAN+rVV10", "starting_structure": "a measured one from the Crystallography Open Database"}, "values": {"mean_charges_e": {"In": 0.97, "P": -0.97}, "mean_basin_volumes_Å3": {"In": 21.4, "P": 29.6}}, "ground_state": {"method": "r²SCAN+rVV10", "program": "our DFT code", "energy_above_hull_meV_per_atom": 0, "magnetic_order": "none"}, "notes_on_the_results": {"notes": ["The remaining notes are on the crystal's structure and ground state.", "At its size, the gap in r²SCAN+rVV10 is typically 20 to 40% too narrow, by our tests, and can be under half the real one."]}, "run_times": {"this_property": ["Our DFT code, r²SCAN+rVV10 single point with Bader charges (2 atoms, 9×9×9 k-mesh): 3 s on 4 vCPUs (AMD EPYC)."]}}